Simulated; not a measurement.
{"formula": "Hf2ZrCo", "space_group": "P4/mmm", "property": "plasma frequency and Fermi velocity", "method": {"name": "r²SCAN", "program": "The DFT code and BoltzTraP2 26.3.1", "known_error": "In our tests on 28 metals, its plasma frequencies missed the measured ones by 13% in the median and were mostly too high, most of all in the magnets Fe and FeSn, at 1.7 and 2.6 times the measured."}, "notes": ["BoltzTraP2 interpolated the bands from 252 irreducible k-points. The sums over the Fermi surface are at 300 K, without spin–orbit coupling. The plasma frequency is Drude's, unscreened. All electrons are taken to have one mean free path λ, which isn't calculated. Correlations that make electrons heavier are left out.", "These are the figures of the magnetic order that is given, and can change much with that order.", "The remaining notes are on the crystal's structure and ground state.", "r²SCAN puts the magnetic metals Cr, Fe and Co too low in energy beside many of their compounds, so one that has been made can seem unstable, most of all where that element is among its competing phases.", "r²SCAN can give a metal moments that are too large, or that the real one lacks, and can choose the wrong order."], "values": {"plasma_frequency_eV": 4.28, "rms_fermi_velocity_1e5_m_per_s": 4.04, "resistivity_times_mean_free_path_1e-16_ohm_m2": 11.4, "lowest_plasma_frequency_eV": 3.84, "highest_plasma_frequency_eV": 4.49, "resistivity_times_mean_free_path_along_best_axis_1e-16_ohm_m2": 10.6, "resistivity_times_mean_free_path_along_worst_axis_1e-16_ohm_m2": 13.5, "spin_polarisation_of_current_percent": -14}, "structure": {"cell": {"a": 3.189, "c": 7.558}, "sites": [["Hf", "2g", 0, 0, 0.2904], ["Zr", "1c", 0.5, 0.5, 0], ["Co", "1d", 0.5, 0.5, 0.5]], "relaxed_in": "r²SCAN", "starting_structure": "a calculated one from the Alexandria database"}, "ground_state": {"method": "r²SCAN", "program": "dft", "energy_above_hull_meV_per_atom": 54, "magnetic_order": "ferromagnetic"}, "notes_on_the_results": {"notes": ["The plasma frequency is 4.49 eV in the ab plane and 3.84 along c, with a root mean square of 4.28.", "The resistivity times λ is 10.6 × 10⁻¹⁶ Ω m² in the ab plane and 13.5 along c, with a harmonic mean of 11.4.", "The mean plasma frequency is 2.81 eV for the majority spin and 3.23 eV for the minority spin, which add in squares. In these sums the two spins have 0.39 and 0.44 states per eV and atom, with root-mean-square velocities of 3.85 and 4.19 × 10⁵ m/s. With one relaxation time, the current's spin polarisation is 14%, in favour of the minority spin."]}, "run_times": {"this_property": ["r²SCAN single point with band energies, 3 runs (4 atoms, 3,600 k-points, spin-polarised): from 28 s (bands at 105 k-points) to 29 s (bands at 320 k-points) on 16 vCPUs (Intel Xeon), summing to 85 s.", "BoltzTraP2, band interpolation and Boltzmann transport, 2 runs (4 atoms, 10 bands): 7 s (105 irreducible k-points) and 7 s (252 irreducible k-points) on 4 vCPUs (AMD EPYC).", "Together these used 24 vCPU-minutes."]}}